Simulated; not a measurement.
{"formula": "Sr2Mg2Zn15", "space_group": "R-3m", "property": "relaxed structure and formation energy", "method": {"name": "r²SCAN", "program": "dft", "known_error": "On alloys and other crystals with few anions or none in our tests, it missed measured formation enthalpies by 0.05 eV per atom and volumes by 1.5% on average. Its competing phases and elements may have used any of our builds. Put on one zero, their energies agreed within 0.13 meV per atom in nine of ten, but about one magnetic run in fifty ended in another state."}, "notes": ["A learned potential took the relaxation's first steps, and DFT finished it. No distortion of lower symmetry was looked for, except any that an order of spins or orbitals brings, so the crystal may be unstable against one.", "The hull is built from a list of measured and predicted phases of these elements, in the same method. Most of those were relaxed by a learned potential and then loosely by DFT, which in a few left the potential's cell as it was.", "The states at the Fermi level are averaged over about 0.1 eV.", "A label such as Zn1 counts that element's sites, in the structure's order.", "The formation energy is relative to fcc Sr (ferromagnetic in r²SCAN, unlike the real metal; the moments lower that metal by about 8 meV per Sr atom), hcp Mg and hcp Zn.", "Our list of phases has no other structure of this formula, so none was compared."], "values": {"formation_energy_eV_per_atom": -0.19, "energy_above_hull_meV_per_atom": 36, "cohesive_energy_eV_per_atom": 1.72, "band_gap_eV": 0.0, "states_at_fermi_level_per_eV_per_atom": 0.37, "unenhanced_sommerfeld_coefficient_mJ_per_K2_per_mol_of_atoms": 0.87, "density_g_per_cm3": 6.14, "volume_Å3_per_atom": 17.15, "magnetic_order": "none", "dimensions_of_bonding": 3, "is_polar": false, "nearest_neighbours_Å": {"Zn–Zn": 2.62, "Mg–Mg": 2.78, "Sr–Mg": 3.21}, "neighbours": {"Sr": "1 Mg at 3.21 Å and 18 Zn at 3.23 to 3.56 Å", "Mg": "1 Mg at 2.78 Å, 12 Zn (3 at 2.78, 3 at 2.88 and 6 at 3.01 Å) and 1 Sr at 3.21 Å", "Zn1": "8 Zn (4 at 2.62 and 4 at 2.68 Å), 2 Mg at 2.78 Å and 2 Sr at 3.56 Å [icosahedron]", "Zn2": "8 Zn at 2.62 to 2.82 Å, 2 Mg at 3.01 Å and 2 Sr at 3.28 Å [distorted icosahedron]", "Zn3": "8 Zn at 2.63 to 2.82 Å, 1 Mg at 2.88 Å and 3 Sr (1 at 3.23, 1 at 3.44 and 1 at 3.48 Å) [distorted icosahedron]"}, "lowest_mixture_of_other_formulas": [{"formula": "SrZn5", "space_group": "Pnma", "share_of_atoms": 0.591, "formation_energy_eV_per_atom": -0.26, "structure_is_from": "the Materials Project"}, {"formula": "MgZn2", "space_group": "P6_3/mmc", "share_of_atoms": 0.316, "formation_energy_eV_per_atom": -0.165, "structure_is_from": "the Materials Project"}, {"formula": "Sr4Zn51", "space_group": "R-3", "share_of_atoms": 0.093, "formation_energy_eV_per_atom": -0.219, "structure_is_from": "the Materials Project"}], "energy_above_that_mixture_meV_per_atom": 36}, "structure": {"cell": {"a": 9.194, "c": 13.354}, "sites": [["Sr", "6c", 0, 0, 0.3445], ["Mg", "6c", 0, 0, 0.1041], ["Zn", "9d", 0.5, 0, 0.5], ["Zn", "18f", 0.2907, 0, 0], ["Zn", "18h", 0.164, 0.836, 0.4874]], "relaxed_in": "r²SCAN", "before_relaxation": {"source": "a calculated one from the Alexandria database", "space_group": "R-3m", "cell": {"a": 9.316, "c": 13.548}, "sites": [["Sr", "6c", 0, 0, 0.3445], ["Mg", "6c", 0, 0, 0.1042], ["Zn", "9d", 0.5, 0, 0.5], ["Zn", "18f", 0.2914, 0, 0], ["Zn", "18h", 0.1637, 0.8363, 0.4856]]}}, "notes_on_the_results": {"notes": ["The relaxed crystal is itself among the listed phases, one from Alexandria.", "No lower state came from starting with parallel spins."]}, "run_times": {"relaxation_and_ground_state": ["The learned potential PET-MAD, first guess at the structure, which DFT may not use (19 atoms): 13 s on 4 vCPUs (AMD EPYC).", "r²SCAN single point, 2 runs (19 atoms): 14 s (108 k-points, light settings) and 23 s (32 k-points, spin-polarised) on 4 vCPUs (AMD EPYC).", "r²SCAN single point, 3 runs (19 atoms): from 9 s (108 k-points, spin-polarised, light settings) to 14 s (7×7×7 k-mesh) on 16 vCPUs (AMD EPYC), summing to 32 s.", "r²SCAN relaxation (19 atoms, 112 k-points, 5 steps): 12 s on 16 vCPUs (AMD EPYC).", "r²SCAN single point with band energies (19 atoms, 175 k-points, bands at 100 k-points): 20 s on 16 vCPUs (AMD EPYC).", "Together these used 20 vCPU-minutes."]}}